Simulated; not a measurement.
{"formula": "BiPO4", "space_group": "P2_1/c", "property": "point defect", "of": {"defect": "interstitial O"}, "method": {"name": "HSE06 supercell at one k-point, with the atoms held where r²SCAN left them after a search in PBEsol, and corrected for its size", "program": "VASP 6.6.1, with our DFT code for the band gap and the permittivities, and pydefect 0.10.1 for the correction"}, "notes": ["Charges from +2 to −2 were calculated, in a supercell of 72 atoms whose images lie 9.5 Å apart. There, at one mean-value k-point, away from Γ, VASP relaxed 16 defect structures with PBEsol, and then, with r²SCAN, the best at each charge that the defect held. A relaxation stops, often at its first step in the second functional, once it is predicted to gain under 4 meV more in the first or 8 meV in the second, and that gain is counted. One that runs out of steps may have up to 50 meV left. The size correction (after Kumagai and Oba) uses a static permittivity of 21 to 72 by axis.", "Only its likeliest places were calculated, so a lower one may have been missed. Only the nearest neighbours are listed, so longer bonds may be left out.", "In such a compound of Bi, HSE06's gap may be too wide as well as too narrow, and the levels' depths err with it.", "The remaining notes are on the crystal's structure and ground state.", "With spin–orbit coupling a gap in r²SCAN is usually too narrow, so it needn't be nearer the real one than the gap without."], "caution": "Some of these results are doubtful; see the notes after them.", "structure": {"cell": {"a": 6.486, "b": 6.966, "c": 8.172, "beta": 126.43}, "sites": [["Bi", "4e", 0.1979, 0.1429, 0.2858], ["P", "4e", 0.315, 0.6623, 0.2018], ["O", "4e", 0.1418, 0.6577, 0.6233], ["O", "4e", 0.1814, 0.5067, 0.2393], ["O", "4e", 0.3542, 0.6014, 0.0376], ["O", "4e", 0.4072, 0.2042, 0.1155]], "relaxed_in": "r²SCAN", "starting_structure": "a calculated one from the Materials Project"}, "values": {"host_band_gap_eV": 5.33, "stable_charges": [2, 0, -2], "transition_levels": [{"charges": "+2/0", "above_valence_band_eV": 1.13, "below_conduction_band_eV": 4.2}, {"charges": "0/-2", "above_valence_band_eV": 2.77, "below_conduction_band_eV": 2.56}]}, "ground_state": {"method": "r²SCAN", "program": "our DFT code", "energy_above_hull_meV_per_atom": 0, "magnetic_order": "none"}, "notes_on_the_results": {"notes": ["VASP then ran HSE06 on five of the defect's structures and on the perfect cell, with the atoms held. Those are the states that were stable in r²SCAN or might become so, and the hybrid hasn't tested any other charge. The valence-band top is the perfect cell's highest level, moved by r²SCAN's step from its k-point to the true top, and the gap of 5.3 eV is HSE06's by our DFT code. These values leave out spin–orbit coupling, which narrows the ground state's gap by 0.70 eV.", "As the Fermi level rises through the gap, the defect's charge goes from +2 to 0, then −2. (+2/0) lies 1.13 eV above the valence-band top and 4.20 eV below the conduction-band bottom. It takes more than one electron at once (negative U), and there the charge +1 lies 0.19 eV higher. (0/−2) lies 2.77 eV above the valence-band top and 2.56 eV below the conduction-band bottom. It takes more than one electron at once (negative U), and there the charge −1 lies 0.58 eV higher.", "Counting from the valence-band top, the study from r²SCAN's energies, in the same gap, has (+2/0) at 1.04 eV; (0/−2) at 2.70 eV.", "At a charge of −2, it has 1 P at 1.72 Å and 2 Bi at 2.22 to 2.37 Å, and one O atom has moved 1.0 Å away from it. At a charge of 0, it has 1 O at 1.48 Å and 1 P at 1.59 Å. At a charge of +2, it has 2 O at 1.44 to 1.50 Å.", "At a charge of +1, HSE06 leaves a force of 2.1 eV/Å, net of any in the perfect cell, on an atom of a localised state that misses being stable by 0.19 eV, so that state might gain up to some tenths of an eV by relaxing.", "The remaining notes are on the crystal's structure and ground state.", "Without spin–orbit coupling, a wide gap in r²SCAN of an oxide of Bi is typically within about 10% of the measured edge of absorption."], "on_the_method": {"known_error": "This sort of defect wasn't checked systematically, but donors' levels deeper than 0.1 eV were 0.3 eV from measured ones on average, and anion vacancies' 0.5 eV."}}, "run_times": {"this_property": ["Our DFT code, r²SCAN single point (24 atoms, 36 k-points): 11 s on 4 vCPUs (AMD EPYC).", "Our DFT code, HSE06 single point with band energies (24 atoms, 3×3×3 k-mesh, bands at 4 k-points): 81 s on 16 vCPUs (Intel Xeon).", "Our DFT code, r²SCAN single point with band energies (24 atoms, 72 k-points, bands at 4 k-points): 9 s on 16 vCPUs (Intel Xeon).", "Our DFT code, r²SCAN DFPT Γ-point phonons, permittivity and Born charges with their ground state (24 atoms, 36 k-points, further k-points of its own for the field's response): 58 s on 16 vCPUs (AMD EPYC).", "pydefect, finite-size charge corrections, 19 runs: 2 to 6 s each on 4 vCPUs, summing to 57 s.", "Its runs, timed or not, include those on the perfect crystal, and the semilocal search for the defect's structures."]}}